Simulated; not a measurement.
{"reaction": "Ru(dmpd)2 + NH3 → Ru(dmpd)(NH2) + Hdmpd", "what": "Exchange of dmpd in bis(2,4-dimethylpentadienyl)ruthenium with NH3, in the gas", "ligands": {"dmpd": "2,4-dimethylpentadienyl", "NH2": "amido"}, "about": "Each species is calculated as one uncharged molecule in vacuum, in its lowest form found, whatever its form in a real solid, liquid or vapour. Molecules are chosen to fill series, and some have never been made.", "series": ["Exchange of X in Ru(dmpd)X with NH3, in the gas", "Exchange of X in RuX2 with NH3, in the gas", "Exchange of dmpd in Ru(dmpd)Z with NH3, in the gas"], "method": {"program": "The DFT code, in Gaussian basis sets, with all electrons and scalar relativity (X2C).", "structures": "Shapes, conformers and spins were searched with the learned potential OrbMol-v2. The lowest few of each spin were then relaxed in PBE0-D3(BJ), which also gave the harmonic vibrations. That used x2c-TZVPPall on C and H, and the energies' basis on other atoms.", "energies": "Single points on those structures, each with a search for lower electronic states, in x2c-TZVPPall (quadruple zeta from K on) with added diffuse functions, and with no counterpoise correction. Open shells are unrestricted, and so is a singlet where that lowers it. Each species has the spin that is lowest in ωB97M-V, which is the main method. ωB97M(2) is a double hybrid. Its second-order term can fail badly for a partly filled d shell, above all in the first row.", "CCSD(T)": "On restricted Hartree–Fock orbitals, in x2c-TZVPPall, plus MP2's change on going to x2c-QZVPPall with added diffuse functions. Hf to Hg instead have cc-pwCVTZ-PP and cc-pwCVQZ-PP, with core potentials. The valence is correlated, with any shells just under it, and the rest is frozen. It isn't extrapolated to a complete basis.", "thermal_terms": "An ideal gas at 1 bar, of rigid rotors with PBE0-D3(BJ)'s unscaled harmonic vibrations. The entropy of modes under about 100 cm⁻¹ is damped by Grimme's formula. Only one conformer counts, so entropies and free energies of floppy molecules are rough. All the methods share these terms, and the spin–orbit shift.", "charges_and_bond_orders": "Intrinsic charges and spin populations come from the DFT code's own form of intrinsic atomic orbitals, and bond orders are Wiberg–Mayer indices in similar orbitals.", "spin_orbit_coupling": "Its shift is that of self-consistent two-component PBE0, in a triple-zeta basis with spin–orbit core potentials on heavy atoms. A light degenerate radical has its first-order lowering instead, and a free F, Cl or Br atom has its hydride's shift plus that lowering (an atom's from the DFT code's built-in PBE atom)."}, "check_against_measurements": "This reaction counts as unchecked, as the check had too few cases like it. On 30 measured exchange enthalpies (nearly all the mean, per ligand, of replacing all of a centre's halides, methyls or hydrides with HF or water), ωB97M-V is off by a mean of 5 kJ/mol (11%), and passes the marks that were set beforehand.", "check_of_the_search": "Of 139 random reactions that were searched again, with 2.5 times the effort and other random starts, 0 of 263 species and 2 of 32 saddles came out over 4 kJ/mol lower. The largest fall in a barrier was 41 kJ/mol (13%). The reaction enthalpies moved by a mean of 0.1 kJ/mol (0.04%). That leaves out 1 whose repeat hadn't ended.", "products_less_reactants": {"enthalpy_at_298_K_kJ_per_mol": {"ωB97M-V": 172.5, "PBE0-D3(BJ)": 165.8, "r²SCAN-D4": 161.1, "ωB97M(2)": 203.4, "CCSD(T)": 185.2}, "agreement": "The 5 values agree on its sign. They span 42 kJ/mol, or 25% of ωB97M-V's.", "its_parts_kJ_per_mol": {"ωB97M-V electronic energy": 175.9, "spin–orbit shift": -0.2, "PBE0-D3(BJ) zero-point energy": -3.4, "heating to 298 K": 0.3}, "PBE0-D3(BJ)_entropy_at_298_K_J_per_mol_K": 88, "ωB97M-V_Gibbs_energy_at_1_bar_kJ_per_mol": {"298 K": 146, "500 K": 129, "700 K": 113}, "D3(BJ)_dispersion's_part_of_PBE0's_value_kJ_per_mol": 29.7}, "barrier": {"path": "One step, in the reactant's spin, in which one molecule of the co-reactant binds to the centre, and passes a hydrogen to the leaving ligand's donor atom. No other mechanism was searched, and one may be faster. Any complex of the two reactants isn't calculated here. Where a Lewis acid meets a base such as NH3 or H2O, the barrier from their complex can be higher by 100 kJ/mol or more.", "search": "It's the lowest found in 24 tries with the learned potential OrbMol-v2, refined in PBE0-D3(BJ). Only the potential's own saddle, which lies close by, was followed downhill to both sides.", "check_against_measurements": "This kind of step is unchecked, as the check had no such case. A check on 9 measured activation energies (of β-hydride elimination from alkyls of B, Al and Ga, and of the decay of SiH4, Si2H6 and GeH4) missed its marks, as only 5 gave a saddle in PBE0. With ωB97M-V added for such saddles, 9 of the same cases give one, and ωB97M-V is off by a mean of 10 kJ/mol (6.3%), and most on Si2H6, whose saddle lies under its products. Its changes between like molecules are 83% off, and too few are clear for a verdict.", "notes": ["In enthalpy the saddle lies below the separate products, so parting those takes more than this barrier."], "from_the_separate_reactants_to_the_saddle_without_tunnelling": {"enthalpy_at_298_K_kJ_per_mol": {"ωB97M-V": 87.2, "PBE0-D3(BJ)": 62.5, "r²SCAN-D4": 43.8, "ωB97M(2)": 83.3, "CCSD(T)": 81.4}, "agreement": "The 5 values agree on its sign. They span 43 kJ/mol, or 50% of ωB97M-V's.", "its_parts_kJ_per_mol": {"ωB97M-V electronic energy": 95.2, "spin–orbit shift": -0.1, "PBE0-D3(BJ) zero-point energy": -2.6, "heating to 298 K": -5.3}, "PBE0-D3(BJ)_entropy_at_298_K_J_per_mol_K": -156, "ωB97M-V_Gibbs_energy_at_1_bar_kJ_per_mol": {"298 K": 134, "500 K": 166, "700 K": 198}, "D3(BJ)_dispersion's_part_of_PBE0's_value_kJ_per_mol": -14.9}, "saddle_in_PBE0-D3(BJ)": {"imaginary_wavenumber_cm⁻¹": 897, "breaking": [{"bond": "N–H", "length_Å": 1.449, "order": 0.34}, {"bond": "Ru–C", "length_Å": 3.487, "order": 0.06}], "forming": [{"bond": "C–H", "length_Å": 1.269, "order": 0.55}, {"bond": "Ru–N", "length_Å": 2.053, "order": 0.59}], "moving_hydrogen's_intrinsic_charge_e": 0.23, "centre's_intrinsic_charge_e": 0.79, "atoms_Å": "Ru 0.000 0.000 0.000; C -0.326 1.792 -1.197; C 0.473 2.127 -0.076; C 1.830 2.736 -0.271; C 0.074 1.815 1.252; C -1.010 0.983 1.630; C -1.115 0.556 3.064; C -1.945 0.480 0.674; H 0.163 1.893 -2.162; H -1.383 2.013 -1.220; H 2.262 2.416 -1.218; H 1.738 3.826 -0.306; H 2.522 2.484 0.534; H 0.785 2.057 2.037; H -1.390 -0.497 3.137; H -1.909 1.131 3.550; H -0.193 0.720 3.620; H -2.453 1.142 -0.015; H -2.581 -0.320 1.041; C 1.632 -2.411 -1.920; C 2.286 -1.237 -1.452; C 2.977 -0.408 -2.494; C 2.233 -0.709 -0.165; C 1.519 -1.113 1.019; C 2.115 -0.697 2.334; C 0.345 -1.906 0.984; H 1.950 -2.745 -2.905; H 1.540 -3.230 -1.212; H 2.267 -0.120 -3.276; H 3.766 -0.985 -2.983; H 3.414 0.500 -2.080; H 2.908 0.124 0.008; H 1.368 -0.694 3.127; H 2.582 0.288 2.282; H 2.891 -1.414 2.619; H 0.203 -2.680 0.245; H -0.118 -2.121 1.942; N -0.701 -1.195 -1.515; H 0.452 -1.949 -1.966; H -1.370 -1.883 -1.191; H -1.157 -0.671 -2.252"}}, "rates": {"method": "Transition-state theory for this one path, with no tunnelling or recrossing, for a free precursor molecule in 100 Pa of the co-reactant. It's capped where the step or its reverse would outrun the collisions of hard spheres 5 Å across. Where the two bind by over about 90 kJ/mol, most of the precursor can be held as their complex, and reacts more slowly than this. It's the forward rate alone, in the high-pressure limit, so a small molecule at a reactor's pressure can be far slower, and a surface far faster. The rates aren't checked against measurements, and an error of 10 kJ/mol changes one 8-fold at 300 °C. The methods share their entropies, whose error can be tenfold too, and isn't in the spread.", "200 °C": {"log10_of_the_rate_per_s": {"ωB97M-V": -7.9, "PBE0-D3(BJ)": -7.1, "r²SCAN-D4": -6.6, "ωB97M(2)": -11.3, "CCSD(T)": -9.3}, "spread_across_methods_in_powers_of_ten": 4.7, "in_ωB97M-V": {"set_by": "the saddle", "ΔH_kJ_per_mol": 87, "log10_of_the_prefactor_of_exp(−ΔH/RT)_per_s": 1.8}}, "300 °C": {"log10_of_the_rate_per_s": {"ωB97M-V": -6.1, "PBE0-D3(BJ)": -4.0, "r²SCAN-D4": -3.6, "ωB97M(2)": -7.4, "CCSD(T)": -5.8}, "spread_across_methods_in_powers_of_ten": 3.9, "in_ωB97M-V": {"set_by": "the saddle", "ΔH_kJ_per_mol": 88, "log10_of_the_prefactor_of_exp(−ΔH/RT)_per_s": 1.9}}, "400 °C": {"log10_of_the_rate_per_s": {"ωB97M-V": -4.9, "PBE0-D3(BJ)": -3.0, "r²SCAN-D4": -1.5, "ωB97M(2)": -4.8, "CCSD(T)": -4.4}, "spread_across_methods_in_powers_of_ten": 3.4, "in_ωB97M-V": {"set_by": "the saddle", "ΔH_kJ_per_mol": 89, "log10_of_the_prefactor_of_exp(−ΔH/RT)_per_s": 2.0}}}, "species": [{"species": "Ru(dmpd)2", "name": "bis(2,4-dimethylpentadienyl)ruthenium", "formula": "C14H22Ru", "spin": "singlet", "spins_tried": ["singlet", "triplet", "quintet"], "starts_relaxed": {"by the learned potential": 46, "by DFT, until clearly higher": 8}, "in_PBE0-D3(BJ)": {"bonds_to_the_centre": [{"ligand": "dmpd", "count": 2, "binds": "by 5 of its 5 possible donor atoms", "distances_Å": {"Ru–C": [2.162, 2.164, 2.184, 2.186, 2.205]}, "sum_of_those_bonds'_orders": 1.92, "ligand's_intrinsic_charge_e": -0.37}], "angles_degrees": {"dmpd–Ru–dmpd": [169]}, "centre's_charge_e": {"intrinsic": 0.73, "Bader": 0.74}, "dipole_moment_D": 1.92, "highest_filled_level_eV": -5.81, "orbital_gap_eV": 5.53, "zero_point_energy_kJ_per_mol": 847.9, "entropy_at_298_K_J_per_mol_K": 517, "strongest_harmonic_infrared_bands_[cm⁻¹,km/mol]": [[1051, 56], [3043, 111], [3109, 44], [3141, 77], [3149, 63]], "atoms_Å": "Ru 0.000 0.000 0.000; C -0.209 1.812 -1.202; C 0.231 2.147 0.103; C 1.531 2.864 0.323; C -0.515 1.743 1.249; C -1.588 0.817 1.260; C -2.025 0.292 2.598; C -2.147 0.262 0.073; H 0.502 2.003 -1.999; H -1.236 1.957 -1.500; H 2.235 2.632 -0.477; H 1.369 3.946 0.308; H 1.990 2.603 1.278; H -0.093 1.999 2.216; H -2.375 -0.736 2.515; H -2.864 0.892 2.962; H -1.232 0.335 3.346; H -2.474 0.884 -0.746; H -2.782 -0.603 0.232; C 0.288 -1.395 -1.630; C 1.554 -0.838 -1.289; C 2.343 -0.100 -2.332; C 2.051 -0.807 0.038; C 1.337 -1.192 1.210; C 1.891 -0.781 2.543; C 0.100 -1.877 1.112; H -0.070 -1.135 -2.621; H 0.003 -2.389 -1.323; H 1.683 0.314 -3.095; H 3.019 -0.799 -2.833; H 2.944 0.707 -1.912; H 2.970 -0.249 0.192; H 1.085 -0.610 3.257; H 2.495 0.126 2.476; H 2.520 -1.578 2.949; H -0.021 -2.721 0.450; H -0.457 -1.974 2.039"}}, {"species": "NH3", "name": "ammonia", "formula": "H3N", "smiles": "N", "spin": "singlet"}, {"species": "Ru(dmpd)(NH2)", "name": "amido(2,4-dimethylpentadienyl)ruthenium", "formula": "C7H13NRu", "spin": "singlet", "spins_tried": ["singlet", "triplet", "quintet"], "starts_relaxed": {"by the learned potential": 46, "by DFT, until clearly higher": 4}, "in_PBE0-D3(BJ)": {"bonds_to_the_centre": [{"ligand": "dmpd", "count": 1, "binds": "by 5 of its 5 possible donor atoms", "distances_Å": {"Ru–C": [2.053, 2.053, 2.136, 2.136, 2.211]}, "sum_of_those_bonds'_orders": 2.58, "ligand's_intrinsic_charge_e": -0.3}, {"ligand": "NH2", "count": 1, "distances_Å": {"Ru–N": 1.893}, "bond_order": 0.92, "relaxed_force_constant_N_per_m": 342, "ligand's_intrinsic_charge_e": -0.34}], "angles_degrees": {"N–Ru–dmpd": [154]}, "centre's_charge_e": {"intrinsic": 0.64, "Bader": 0.79}, "dipole_moment_D": 1.16, "highest_filled_level_eV": -5.51, "orbital_gap_eV": 4.61, "zero_point_energy_kJ_per_mol": 490.1, "entropy_at_298_K_J_per_mol_K": 420, "strongest_harmonic_infrared_bands_[cm⁻¹,km/mol]": [[408, 84], [639, 102], [3038, 67], [3106, 75], [3130, 32]], "atoms_Å": "Ru 0.000 0.000 0.000; C -1.753 0.222 -1.045; C -1.075 1.488 -1.093; C -1.722 2.721 -0.531; C 0.269 1.574 -1.528; C 1.161 0.493 -1.725; C 2.634 0.782 -1.761; C 0.684 -0.863 -1.733; H -2.677 0.224 -0.470; H -1.803 -0.428 -1.912; H -0.988 3.444 -0.173; H -2.334 3.209 -1.295; H -2.386 2.464 0.296; H 0.739 2.544 -1.393; H 2.982 0.843 -2.797; H 2.882 1.723 -1.266; H 3.196 -0.020 -1.280; H 1.462 -1.618 -1.637; H -0.123 -1.176 -2.386; N -0.229 -1.340 1.318; H -0.653 -2.256 1.277; H 0.116 -1.165 2.256"}}, {"species": "Hdmpd", "name": "2,4-dimethyl-1,3-pentadiene", "formula": "C7H12", "smiles": "C=C(C)C=C(C)C", "spin": "singlet"}], "run_times": ["search over shapes, conformers and spins, with the learned potential OrbMol-v2, 4 runs (4 to 37 atoms): 11 to 693 s each on 4 vCPUs (AMD EPYC).", "PBE0-D3(BJ) relaxations and vibrations, in the DFT code (37 atoms): 1,028 s on 16 vCPUs (AMD EPYC).", "single points in four functionals, with PBE0's charges and bond orders, in the DFT code, 2 runs (37 to 41 atoms): 334 to 377 s each on 16 vCPUs (AMD EPYC).", "PBE0-D3(BJ) relaxations and vibrations, in the DFT code (4 atoms): 7 s on 4 vCPUs (AMD EPYC).", "single points in four functionals, with PBE0's charges and bond orders, in the DFT code (4 atoms): 15 s on 4 vCPUs (AMD EPYC).", "PBE0-D3(BJ) relaxations and vibrations, in the DFT code, 2 runs (19 to 22 atoms): 32 to 669 s each on 8 vCPUs (AMD EPYC).", "single points in four functionals, with PBE0's charges and bond orders, in the DFT code, 2 runs (19 to 22 atoms): 45 to 760 s each on 8 vCPUs (AMD EPYC).", "PBE0 single points without and with spin–orbit coupling, in the DFT code, 2 runs (37 to 41 atoms): 31 to 53 s each on 16 vCPUs (AMD EPYC).", "CCSD(T) in a triple-zeta basis, and MP2 in a quadruple-zeta one, in the DFT code, 2 runs (37 to 41 atoms): 206 to 313 s each on one H200.", "PBE0 single points without and with spin–orbit coupling, in the DFT code, 2 runs (4 to 19 atoms): 3 to 7 s each on 4 vCPUs (AMD EPYC).", "CCSD(T) in a triple-zeta basis, and MP2 in a quadruple-zeta one, in the DFT code (4 atoms): 3 s on 4 vCPUs (AMD EPYC).", "PBE0 single points without and with spin–orbit coupling, in the DFT code (22 atoms): 26 s on 8 vCPUs (AMD EPYC).", "CCSD(T) in a triple-zeta basis, and MP2 in a quadruple-zeta one, in the DFT code (22 atoms): 620 s on 32 vCPUs (AMD EPYC).", "CCSD(T) in a triple-zeta basis, and MP2 in a quadruple-zeta one, in the DFT code (19 atoms): 115 s on 16 vCPUs (AMD EPYC).", "search for the saddle point, with the learned potential OrbMol-v2 (41 atoms): 1,060 s on 4 vCPUs (AMD EPYC).", "PBE0-D3(BJ) saddle search and vibrations, in the DFT code (41 atoms): 363 s on 16 vCPUs (AMD EPYC)."]}